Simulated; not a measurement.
{"formula": "AgI2Cl4", "space_group": "Imm2", "property": "band gap", "method": {"name": "HSE06, without phonons or spin–orbit coupling", "program": "dft", "known_error": "In our tests HSE06 left no gap in two magnets that are measured to have one of about 1 eV or more."}, "notes": ["The calculation keeps the crystal's symmetry, so it could miss a gap that needs orbitals or charges to order, or atoms to pair.", "The remaining notes are on the crystal's structure and ground state.", "Without a U, r²SCAN+rVV10 can turn an insulating oxide or halide with moments into a metal.", "r²SCAN+rVV10 can give a metal moments that are too large, or that the real one lacks, and can choose the wrong order."], "caution": "The crystal's structure or ground state is in some doubt; see the notes after the results.", "structure": {"cell": {"a": 3.646, "b": 12.488, "c": 9.202}, "sites": [["Ag", "2a", 0, 0, 0], ["I", "4d", 0, 0.1853, 0.446], ["Cl", "2a", 0, 0, 0.5752], ["Cl", "2b", 0, 0.5, 0.6825], ["Cl", "4d", 0, 0.3666, 0.3386]], "relaxed_in": "r²SCAN+rVV10", "starting_structure": "a calculated one from the Alexandria database"}, "values": {"band_gap_eV": 0.0, "sizes_of_the_largest_moments_within_atomic_spheres_μB": {"Cl": 0.17, "Ag": 0.12}}, "ground_state": {"method": "r²SCAN+rVV10", "program": "dft", "energy_above_hull_meV_per_atom": 80, "band_gap_eV": 0.0, "band_gap_with_spin_orbit_eV": 0.0, "magnetic_order": "ferromagnetic", "kind_of_order_is_decided_in_this_method": false}, "notes_on_the_results": {"notes": ["Neither spin has a gap at the Fermi level in HSE06.", "The remaining notes are on the crystal's structure and ground state.", "The crystal's relaxation began in space group Cm with 7 atoms in the primitive cell, and ended within 0.03 Å of the higher symmetry of space group Imm2.", "The magnetic order is undecided, since the lowest states are too close to rank with confidence."]}, "run_times": {"this_property": ["HSE06 single point with band energies (7 atoms, 81 k-points, bands at 9 k-points, spin-polarised): 1.8 min on 16 vCPUs (Intel Xeon).", "PBEsol+U single point (7 atoms, 16 k-points, spin-polarised): 7 s on 4 vCPUs (Intel Xeon).", "HSE06 single point (7 atoms, 81 k-points, spin-polarised): 75 s on 16 vCPUs (Intel Xeon).", "Together these used 48 vCPU-minutes."]}}